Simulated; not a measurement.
{"formula": "MgPd3", "space_group": "I4/mmm", "property": "optical response and colour of a metal", "method": {"name": "r²SCAN", "program": "dft", "known_error": "In our tests on 21 metals, its reflectance near 633 nm missed the measured one by 4 percentage points in the median, but by 19 to 28 in copper, TiN and AuAl₂, and in an earlier test by 38 in VN."}, "notes": ["The spectrum is that of independent particles, without local fields or spin–orbit coupling. The free electrons' damping isn't calculated, but taken as 0.1 eV. The transitions between bands are smeared by 0.1 eV, and their lifetimes, which would smooth peaks and dips, are left out.", "A reflectance is a flat surface's at normal incidence, and the colour is that of its mirror reflection in daylight. They and ε are means over polarisations. The film is free-standing and has that mean ε, and the sunlight is AM1.5G. The sphere is far smaller than the wavelength, and a value for a range is a mean over photon energy. The dip is the lowest clear local minimum from 390 to 750 nm, and its place is only rough.", "The lowest plasmon is taken as the first energy at which ε₁ rises through zero with an ε₂ under 2, or under 5 if that zero is sharp.", "The remaining notes are on the crystal's structure and ground state.", "A crystal with this formula and space group has been made, but this one began from another, predicted structure, and needn't have the same arrangement of atoms."], "caution": "The crystal's structure or ground state is in some doubt; see the notes after the results.", "values": {"unscreened_plasma_energy_of_free_electrons_eV": 3.95, "polarisation_of_plasmon_and_onset": "none, as they are those of the mean ε", "lowest_plasmon_eV": null, "interband_onset_eV": null, "reflectance_percent": {"450 nm": 58, "550 nm": 59, "633 nm": 57, "650 nm": 56}, "permittivity_at_633_nm": {"ε1": -1.1, "ε2": 23}, "dip_in_reflectance": {"wavelength_nm": 700, "reflectance_percent": 55}, "interband_ε2": {"0.5 eV": 65, "0.75 eV": 50, "1 eV": 36, "1.25 eV": 27, "1.5 eV": 21, "2 eV": 23, "3 eV": 11, "5 eV": 5.3}, "plasmonic_quality_−ε1/ε2_at_633_nm": 0.05, "colour_CIELAB": {"L*": 81, "a*": -1, "b*": 1, "C*": 1}, "sunlight_absorbed_by_an_opaque_piece_percent": 39, "daylight_through_a_10_nm_film_percent": 22, "width_of_hyperbolic_range_eV": 0.0, "absorption_of_a_small_sphere_in_water_um2_per_um3": {"400 to 700 nm": 16, "700 to 1350 nm": 5.6}, "mean_interband_ε2_from_800_to_2500_nm": 38}, "structure": {"cell": {"a": 3.963, "c": 7.764}, "sites": [["Mg", "2a", 0, 0, 0], ["Pd", "2b", 0, 0, 0.5], ["Pd", "4d", 0, 0.5, 0.25]], "relaxed_in": "r²SCAN", "starting_structure": "a calculated one from the Alexandria database"}, "ground_state": {"method": "r²SCAN", "program": "dft", "energy_above_hull_meV_per_atom": 9, "magnetic_order": "none"}, "notes_on_the_results": {"notes": ["The free electrons' plasma energy is 3.95 eV (3.9 across c and 4.0 along c). The mean ε₁ first rises through zero at 1.76 eV, but with an ε₂ of 20 that is too damped to count as a plasmon. The mean ε has no plasmon up to 24 eV.", "The mean ε₂ of the transitions between bands is already over 1 at 0.3 eV, the lowest energy that is looked at, so no onset is given.", "At 633 nm, by axis, ε is −2.8 + 22i across c and 2.2 + 24i along c. Depending on the polarisation, it reflects 58% across c and 55% along c, a contrast of 3 points.", "The absorption of a small sphere of it in water has no strong, clear peak between 0.5 and 5 eV, but rises to 101 μm² per μm³ by 5 eV. The sphere's plasmon needs ε₁ near −3.5 and a small ε₂.", "From 1.43 eV to 2.12 eV, ε₁ is negative for one polarisation and positive for another, and that is the widest of several such stretches. But to count as hyperbolic it has to be larger in size than ε₂ in both, and no such range is 0.05 eV wide. Within that stretch it comes nearest at 1.66 eV, where ε is −5.0 + 20i across c and 4.5 + 18i along c.", "The remaining notes are on the crystal's structure and ground state.", "The crystal lies 9 meV per atom above another structure of this formula, one from the Materials Project in space group I4/mmm too but with its atoms arranged differently."]}, "run_times": {"this_property": ["r²SCAN single point with independent-particle optics (4 atoms, 972 k-points, 486-point k-mesh for the optics, 68 bands, k·p interpolation between the k-points): 74 s on 4 vCPUs (Intel Xeon)."]}}